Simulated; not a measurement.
{"material": "amorphous Al₀.₅Ta₀.₅O₁.₂₂N₀.₅₂ on 4H-SiC", "family": "amorphous insulators on GaN and silicon carbide", "design": {"channel": "4H-SiC", "host": "Al", "guest": "Ta", "share": 0.5, "nitrogen": 0.3}, "what": "one cell of amorphous Al₀.₅Ta₀.₅O₁.₂₂N₀.₅₂", "formula": "Al21Ta21N22O51", "method": "Quenched from the melt with the learned potential PET-MAD, which also gave the vibrations, and relaxed with its cell in r²SCAN (our DFT code). The gap with vibrations is from one snapshot, so its difference from the gap at rest is noisy. A gap is at Γ. It passes over one filled level for every 20 anions, and up to as many empty ones that are spread over fewer than ten atoms. The optical permittivity is from r²SCAN in VASP.", "check_against_measurements": {"summary": "Barriers for holes were compared with 18 photoemission values from three groups, mostly of simple oxides on GaN. A change of insulator within one group's values was 0.63 eV off, against 1.03 eV for predicting no change, but among the metal oxides alone it was hardly better than predicting no change. Barriers for electrons failed the same check (1.6 eV off, no better than no change), and oxynitrides, the interface's own dipole and the other properties are unchecked.", "properties": {"barrier for holes": {"bar": "missed, with an error in a change of 0.63 eV, where 0.5 was allowed and predicting no change gives 1.03", "least_change_taken_as_resolved": "0.65 eV"}}, "failed": {"barrier for electrons": "an error in a change of 1.63 eV, against a bar of 0.50 and 1.60 for predicting no change"}}, "known_limit": "Against 12 measured cases on GaN and SiC, ten of this method's conduction edges were within about 0.8 eV, as often high as low. MgO's was about 3 eV too low, and that of an oxide of Al and Ti 1.5 eV too high. So a change in the barrier for electrons between insulators was no better than predicting none.", "caveats": ["By our own rule, a cell is partly crystallised if its cations' strongest Bragg peak is over half a perfect crystal's. Glassy ones have 0.15 to 0.4 of it, and some lie between.", "The hybrid's gaps of these glasses can miss those of real films by about 2 eV either way. Silica's is 9.9 eV against a measured 8.9 (Afanas'ev and Stesmans, 2000), and MgO's barriers on GaN are 2.3 eV for holes and 0.1 for electrons, against a measured 1.2 and 2.8 (Supardan and colleagues, 2019)."], "quench_ps": 13.8, "partly_crystallised": false, "density_g_cm3": 5.973, "optical_permittivity_zz": 4.201, "gap_ev": {"r2scan": 3.113, "hse06": 3.979, "dielectric_dependent_pbe0": 4.639, "dielectric_dependent_pbe0_with_vibrations": 4.225}, "cations": {"Al": {"anions_around": 4.333, "median_bond_angstrom": 1.834}, "Ta": {"anions_around": 5.524, "median_bond_angstrom": 1.993}}, "largest_force_left_ev_angstrom": 0.037, "structure_from_learned_potential": {"lattice_angstrom": [[11.543, 0.0, 0.0], [0.0, 11.543, 0.0], [0.0, 0.0, 11.543]], "sites_fractional": [["N", 0.3329, 0.3919, 0.1034], ["O", 0.8575, 0.3246, 0.8221], ["O", 0.1406, 0.9552, 0.325], ["N", 0.9207, 0.1024, 0.7918], ["Al", 0.2539, 0.904, 0.2337], ["Al", 0.1334, 0.6772, 0.2047], ["Al", 0.7255, 0.8788, 0.4219], ["Ta", 0.3249, 0.4742, 0.5197], ["N", 0.9339, 0.5799, 0.4747], ["O", 0.2641, 0.87, 0.9405], ["O", 0.0537, 0.1717, 0.6247], ["Ta", 0.4252, 0.4439, 0.2331], ["O", 0.5145, 0.6383, 0.7084], ["O", 0.5168, 0.0833, 0.2391], ["Al", 0.6656, 0.0842, 0.3029], ["Ta", 0.1518, 0.4313, 0.0414], ["Al", 0.9022, 0.475, 0.8556], ["O", 0.4582, 0.256, 0.806], ["O", 0.7314, 0.178, 0.199], ["Al", 0.7387, 0.6984, 0.9501], ["O", 0.8223, 0.5652, 0.9527], ["Al", 0.188, 0.322, 0.3066], ["O", 0.26, 0.1866, 0.0343], ["Al", 0.513, 0.68, 0.0967], ["O", 0.2191, 0.7904, 0.1413], ["N", 0.0806, 0.3695, 0.1855], ["Al", 0.0101, 0.8117, 0.7252], ["O", 0.3731, 0.8457, 0.3206], ["O", 0.2397, 0.3716, 0.8851], ["O", 0.6103, 0.9313, 0.3397], ["N", 0.6747, 0.9139, 0.5727], ["O", 0.8005, 0.0074, 0.3617], ["O", 0.6188, 0.0684, 0.7613], ["Al", 0.4393, 0.2763, 0.6526], ["O", 0.0851, 0.9813, 0.0425], ["N", 0.5028, 0.2327, 0.0352], ["N", 0.4442, 0.6088, 0.2184], ["O", 0.8401, 0.3635, 0.3089], ["O", 0.4988, 0.1558, 0.5866], ["Ta", 0.3986, 0.347, 0.9508], ["Ta", 0.3805, 0.1587, 0.1617], ["Ta", 0.8536, 0.1575, 0.9278], ["O", 0.8979, 0.548, 0.7276], ["Ta", 0.6903, 0.3438, 0.365], ["N", 0.321, 0.4208, 0.3619], ["O", 0.5169, 0.8299, 0.136], ["O", 0.044, 0.7081, 0.6192], ["N", 0.4371, 0.6114, 0.4764], ["Ta", 0.0955, 0.6676, 0.4629], ["O", 0.3122, 0.5183, 0.7103], ["Ta", 0.9315, 0.2877, 0.1865], ["Al", 0.8038, 0.5959, 0.3768], ["Ta", 0.573, 0.5629, 0.5579], ["O", 0.9278, 0.8956, 0.1984], ["N", 0.2889, 0.317, 0.6143], ["O", 0.9864, 0.9721, 0.4779], ["O", 0.7735, 0.3747, 0.0906], ["O", 0.0931, 0.9325, 0.6724], ["Ta", 0.4334, 0.9001, 0.997], ["Al", 0.6542, 0.2705, 0.1027], ["O", 0.065, 0.3847, 0.6868], ["Ta", 0.405, 0.6071, 0.8225], ["O", 0.1673, 0.1023, 0.8296], ["Ta", 0.9472, 0.8806, 0.0174], ["O", 0.6455, 0.6212, 0.0556], ["O", 0.6595, 0.1882, 0.4251], ["N", 0.1743, 0.5856, 0.0754], ["O", 0.6898, 0.7701, 0.8309], ["Ta", 0.1458, 0.9509, 0.5036], ["O", 0.2443, 0.6604, 0.8616], ["N", 0.2871, 0.201, 0.2794], ["N", 0.5781, 0.3617, 0.2405], ["Ta", 0.1619, 0.738, 0.9765], ["Al", 0.889, 0.7383, 0.212], ["O", 0.0194, 0.7065, 0.307], ["O", 0.8283, 0.5899, 0.2185], ["Al", 0.7136, 0.8001, 0.6854], ["O", 0.7807, 0.1547, 0.6232], ["N", 0.3901, 0.0397, 0.9035], ["O", 0.7913, 0.7541, 0.3575], ["O", 0.9557, 0.2248, 0.0321], ["Al", 0.2118, 0.3996, 0.7347], ["Al", 0.7655, 0.5256, 0.0922], ["Ta", 0.5391, 0.1162, 0.8997], ["Al", 0.4885, 0.9268, 0.2526], ["Al", 0.0596, 0.067, 0.7351], ["Al", 0.1783, 0.2231, 0.543], ["N", 0.3441, 0.9878, 0.1296], ["N", 0.1702, 0.5345, 0.5207], ["N", 0.6791, 0.4996, 0.4341], ["Ta", 0.9031, 0.25, 0.6784], ["Al", 0.8797, 0.6469, 0.6204], ["O", 0.5016, 0.4155, 0.5949], ["N", 0.9804, 0.1557, 0.2664], ["Ta", 0.0113, 0.4253, 0.5294], ["N", 0.8679, 0.3482, 0.5529], ["N", 0.4683, 0.4882, 0.9114], ["O", 0.7123, 0.665, 0.5964], ["O", 0.236, 0.0807, 0.5218], ["N", 0.0266, 0.8065, 0.8841], ["Al", 0.3731, 0.6877, 0.3411], ["O", 0.5814, 0.975, 0.9794], ["O", 0.4485, 0.729, 0.9558], ["O", 0.2033, 0.8027, 0.4984], ["O", 0.8137, 0.7797, 0.0593], ["Ta", 0.9612, 0.0064, 0.3147], ["O", 0.0281, 0.4469, 0.9382], ["O", 0.8665, 0.7963, 0.6783], ["Ta", 0.6421, 0.0777, 0.6009], ["Ta", 0.222, 0.045, 0.9665], ["O", 0.0192, 0.7328, 0.0942], ["O", 0.2222, 0.6564, 0.3316], ["O", 0.6946, 0.1968, 0.9527], ["O", 0.8453, 0.0055, 0.9917], ["N", 0.1002, 0.3173, 0.4389]]}, "structure_after_r2scan": {"lattice_angstrom": [[11.417, 0.038, -0.033], [0.038, 11.619, -0.001], [-0.033, -0.001, 11.507]], "sites_fractional": [["N", 0.3325, 0.3946, 0.1023], ["O", 0.8543, 0.324, 0.8213], ["O", 0.1408, 0.9541, 0.3243], ["N", 0.9232, 0.1063, 0.792], ["Al", 0.254, 0.9017, 0.2337], ["Al", 0.1318, 0.6778, 0.2039], ["Al", 0.7247, 0.8793, 0.4233], ["Ta", 0.3236, 0.4721, 0.5179], ["N", 0.9319, 0.5797, 0.4749], ["O", 0.2657, 0.8719, 0.938], ["O", 0.0546, 0.1694, 0.6203], ["Ta", 0.427, 0.4461, 0.2315], ["O", 0.5127, 0.6369, 0.7092], ["O", 0.5193, 0.0837, 0.2367], ["Al", 0.6661, 0.0855, 0.3047], ["Ta", 0.152, 0.4333, 0.0421], ["Al", 0.9003, 0.4734, 0.8548], ["O", 0.4603, 0.2548, 0.8078], ["O", 0.7329, 0.182, 0.2037], ["Al", 0.7365, 0.6973, 0.9496], ["O", 0.821, 0.5648, 0.9514], ["Al", 0.1915, 0.3224, 0.3065], ["O", 0.2558, 0.185, 0.0372], ["Al", 0.5127, 0.6814, 0.098], ["O", 0.2209, 0.7889, 0.141], ["N", 0.0831, 0.3696, 0.1866], ["Al", 0.0108, 0.8117, 0.7244], ["O", 0.3741, 0.8447, 0.3221], ["O", 0.2389, 0.3695, 0.8846], ["O", 0.6086, 0.9339, 0.3424], ["N", 0.6728, 0.9137, 0.5744], ["O", 0.8002, 0.0078, 0.3641], ["O", 0.6228, 0.0719, 0.7621], ["Al", 0.4417, 0.2763, 0.6545], ["O", 0.0857, 0.9771, 0.0443], ["N", 0.5015, 0.2338, 0.0383], ["N", 0.4446, 0.6094, 0.2196], ["O", 0.8438, 0.3671, 0.3083], ["O", 0.4972, 0.1549, 0.5879], ["Ta", 0.3996, 0.3475, 0.9496], ["Ta", 0.3798, 0.1568, 0.1616], ["Ta", 0.8548, 0.1646, 0.9262], ["O", 0.8965, 0.5456, 0.7263], ["Ta", 0.694, 0.3431, 0.3663], ["N", 0.3218, 0.4206, 0.3595], ["O", 0.5187, 0.8298, 0.1376], ["O", 0.0452, 0.7059, 0.6206], ["N", 0.4359, 0.608, 0.4777], ["Ta", 0.0948, 0.6683, 0.4626], ["O", 0.3082, 0.5184, 0.7111], ["Ta", 0.9344, 0.2874, 0.1869], ["Al", 0.8013, 0.5967, 0.3749], ["Ta", 0.5739, 0.5605, 0.5604], ["O", 0.9242, 0.8968, 0.1977], ["N", 0.2902, 0.317, 0.6147], ["O", 0.9875, 0.9692, 0.4769], ["O", 0.7763, 0.3738, 0.0885], ["O", 0.0935, 0.9317, 0.6718], ["Ta", 0.4349, 0.8994, 0.9978], ["Al", 0.6539, 0.2722, 0.1052], ["O", 0.0629, 0.3813, 0.6858], ["Ta", 0.4026, 0.6067, 0.8235], ["O", 0.1698, 0.102, 0.8272], ["Ta", 0.9417, 0.8848, 0.0168], ["O", 0.6446, 0.6202, 0.0557], ["O", 0.658, 0.1886, 0.4263], ["N", 0.1721, 0.5865, 0.0754], ["O", 0.6865, 0.7702, 0.8308], ["Ta", 0.149, 0.9501, 0.5037], ["O", 0.2406, 0.6604, 0.8636], ["N", 0.2891, 0.2003, 0.2811], ["N", 0.5812, 0.3648, 0.239], ["Ta", 0.1601, 0.7418, 0.9773], ["Al", 0.8859, 0.7401, 0.21], ["O", 0.0173, 0.7078, 0.3071], ["O", 0.8278, 0.5915, 0.2169], ["Al", 0.7116, 0.7995, 0.6852], ["O", 0.7838, 0.1528, 0.6194], ["N", 0.3902, 0.0409, 0.9071], ["O", 0.7876, 0.7546, 0.3563], ["O", 0.9609, 0.2215, 0.0332], ["Al", 0.2107, 0.3992, 0.7342], ["Al", 0.7657, 0.5243, 0.0912], ["Ta", 0.5423, 0.1157, 0.9016], ["Al", 0.4876, 0.9289, 0.2522], ["Al", 0.0606, 0.0665, 0.7323], ["Al", 0.1808, 0.2212, 0.5406], ["N", 0.3454, 0.9851, 0.1321], ["N", 0.1683, 0.5327, 0.5183], ["N", 0.6779, 0.4993, 0.4321], ["Ta", 0.905, 0.2499, 0.6757], ["Al", 0.8806, 0.6463, 0.6207], ["O", 0.505, 0.4133, 0.598], ["N", 0.9819, 0.1557, 0.2676], ["Ta", 0.0103, 0.4253, 0.5268], ["N", 0.8667, 0.3465, 0.5496], ["N", 0.469, 0.4873, 0.911], ["O", 0.7112, 0.6643, 0.5958], ["O", 0.2397, 0.0795, 0.5213], ["N", 0.0231, 0.8095, 0.8842], ["Al", 0.374, 0.688, 0.3429], ["O", 0.584, 0.9747, 0.9797], ["O", 0.448, 0.7289, 0.9565], ["O", 0.2044, 0.801, 0.5001], ["O", 0.8099, 0.7813, 0.0586], ["Ta", 0.9611, 0.0061, 0.3142], ["O", 0.0261, 0.4441, 0.9385], ["O", 0.8659, 0.7945, 0.6778], ["Ta", 0.643, 0.0776, 0.5998], ["Ta", 0.221, 0.045, 0.9658], ["O", 0.0182, 0.7355, 0.0939], ["O", 0.2221, 0.6571, 0.3316], ["O", 0.6931, 0.1981, 0.9561], ["O", 0.8432, 0.0107, 0.9882], ["N", 0.1025, 0.3183, 0.4386]]}, "run_times": ["r²SCAN and HSE06 on the channel's crystal in our DFT code (8 atoms): 8 s on 16 vCPUs (Intel Xeon).", "melt, quench and vibrations of the glass with PET-MAD, 6 runs (115 atoms): 1,092 to 2,468 s each on 4 vCPUs (AMD EPYC, Intel Xeon).", "r²SCAN relaxation of the glass in our DFT code, 6 runs (115 atoms): 115 to 683 s each on 16 vCPUs (AMD EPYC).", "levels of the glass in our DFT code, once with HSE06 and twice with dielectric-dependent PBE0, 6 runs (115 atoms): 207 to 1,092 s each on 16 vCPUs (AMD EPYC).", "melt and quench of the insulator on the channel with PET-MAD, 10 runs (288 atoms): 711 to 1,909 s each on 16 vCPUs (AMD EPYC, Intel Xeon).", "r²SCAN relaxation of the stack in our DFT code, 10 runs (384 atoms): 188 to 749 s each on 16 vCPUs (AMD EPYC, Intel Xeon)."]}